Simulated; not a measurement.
{"formula": "BaIrO3", "space_group": "Cmcm", "property": "electric field gradients and quadrupole couplings", "method": {"name": "r²SCAN", "program": "dft", "known_error": "These runs use the DFT code's usual PAW data, as the ground state did."}, "notes": ["The gradients are for atoms at rest. Vzz is the tensor's principal value of largest size. A coupling is the size of eQVzz/h, for the isotope's tabulated quadrupole moment Q (Stone, IAEA, INDC(NDS)-0833, 2021). A site's number counts its element's sites in the structure's order.", "Spin–orbit coupling is left out, which can move the gradients at and beside Ir. In our tests it moved some heavy elements' by next to nothing, and Bi's in Bi₂Se₃ by over half.", "The gradients are those of the magnetic state, whose order, uneven filling of the orbitals or slight distortion can give a site a gradient or an asymmetry that the structure's symmetry forbids. Where it makes a site's atoms differ, the largest is given. An NQR line leaves out the hyperfine field of that order, which would split it.", "The gradient at Ir depends on how its open d shell is filled, which spin–orbit coupling, left out here, can change. In our tests on four salts of Fe with nearly degenerate d orbitals, the splittings were mostly 1.6 to 3 times too large.", "The remaining notes are on the crystal's structure and ground state.", "Without a U, r²SCAN can turn an insulating oxide or halide with moments into a metal.", "r²SCAN can give a metal moments that are too large, or that the real one lacks, and can choose the wrong order."], "caution": "Some of these results are doubtful; see the notes after them.", "structure": {"cell": {"a": 3.29, "b": 10.733, "c": 7.642}, "sites": [["Ba", "4c", 0, 0.2482, 0.25], ["Ir", "4a", 0, 0, 0], ["O", "4c", 0, 0.9455, 0.25], ["O", "8f", 0, 0.3879, 0.5402]], "relaxed_in": "r²SCAN", "starting_structure": "a calculated one from the Alexandria database"}, "values": {"sites": {"Ba": {"Vzz_1e21_V_per_m2": 16.4, "asymmetry": 0.54, "isotope": "137Ba", "quadrupole_coupling_size_MHz": 93.4, "highest_NQR_line_MHz": 48.9}, "Ir": {"Vzz_1e21_V_per_m2": 5.21, "asymmetry": 0.52, "Vzz_axis": "along a", "isotope": "191Ir", "quadrupole_coupling_size_MHz": 103, "highest_NQR_line_MHz": 53.6}, "O1": {"Vzz_1e21_V_per_m2": 10.9, "asymmetry": 0.19, "isotope": "17O", "quadrupole_coupling_size_MHz": 6.74, "highest_NQR_line_MHz": 2.01}, "O2": {"Vzz_1e21_V_per_m2": -9.36, "asymmetry": 0.91, "isotope": "17O", "quadrupole_coupling_size_MHz": 5.79, "highest_NQR_line_MHz": 1.55}}}, "ground_state": {"method": "r²SCAN", "program": "dft", "energy_above_hull_meV_per_atom": 76, "magnetic_order": "antiferromagnetic", "kind_of_order_is_decided_in_this_method": false}, "notes_on_the_results": {"notes": ["By Löwdin's projections in the DFT code, Ir's d orbitals hold 7.06 electrons, and dxy + dx²−y² − (dxz + dyz)/2 − dz² is +0.32, with z along the axis of Vzz. These counts move charge from anions to cations, so they compare only between sites with like neighbours, and to about 0.03 electron. A positive imbalance makes Vzz more positive, but uneven p orbitals, which aren't counted, often outweigh it.", "The gradient at Ir is less sure than the known error says.", "At Ba, O1 and O2, a coarser mesh of k-points may change the gradient by up to a quarter, or by 0.04 × 10²¹ V/m² where it is small.", "Where the asymmetry is near 1, Vzz's sign and axis say little.", "The remaining notes are on the crystal's structure and ground state.", "The crystal lies 76 meV per atom above another structure of this formula, one from our own calculations in space group Pnma.", "Another structure of this formula, a measured one (COD 4124001) in space group C2/m, lies 65 meV per atom below the crystal.", "The magnetic order is undecided, since the lowest states are too close to rank with confidence."]}, "run_times": {"this_property": ["r²SCAN single point with electric field gradients (20 atoms, 900 k-points, spin-polarised): 3.0 min on 16 vCPUs (Intel Xeon).", "r²SCAN single point with electric field gradients on a coarser k-mesh as a check (20 atoms, 384 k-points, spin-polarised): 87 s on 16 vCPUs (Intel Xeon).", "r²SCAN single point (20 atoms, 384 k-points, spin-polarised): 44 s on 16 vCPUs (AMD EPYC).", "Together these used 83 vCPU-minutes."]}}